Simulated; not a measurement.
{"formula": "Ta2CoNiIr2Zn2", "space_group": "P-4m2", "property": "Bader charges", "method": {"name": "r²SCAN, with Bader's analysis of the density", "program": "our DFT code", "known_error": "In our tests on over 100 crystals, our DFT code's and VASP's mean charges of an element differed by 0.01 e in the median, and by about 0.3 e at most, in perchlorates, where our DFT code's match a calculation with all the electrons."}, "notes": ["A Bader charge is not an oxidation state: in a salt it's usually smaller, and in an alloy it also counts how the atoms share the space.", "Our own script averages the atoms' charges, and gives any maximum of the density on a bond between two like atoms of a non-metal or metalloid to those atoms.", "Electrons between the atoms, as in an electride, count as an atom's unless the density has a maximum there.", "The values leave out spin–orbit coupling.", "The remaining notes are on the crystal's structure and ground state.", "r²SCAN puts the magnetic metals Cr, Fe and Co too low in energy beside many of their compounds, so one that has been made can seem unstable, most of all where that element is among its competing phases.", "r²SCAN can give a metal moments that are too large, or that the real one lacks, and can choose the wrong order."], "values": {"mean_charges_e": {"Ta": 1.47, "Co": -0.14, "Ni": -0.31, "Ir": -1.57, "Zn": 0.33}, "mean_basin_volumes_Å3": {"Ta": 12.7, "Co": 12.3, "Ni": 12.5, "Ir": 20.3, "Zn": 11.0}}, "structure": {"cell": {"a": 4.303, "c": 6.089}, "sites": [["Ta", "2g", 0, 0.5, 0.2497], ["Co", "1a", 0, 0, 0], ["Ni", "1c", 0.5, 0.5, 0.5], ["Ir", "1b", 0.5, 0.5, 0], ["Ir", "1d", 0, 0, 0.5], ["Zn", "2g", 0, 0.5, 0.7501]], "relaxed_in": "r²SCAN", "starting_structure": "a calculated one from the Open Quantum Materials Database"}, "ground_state": {"method": "r²SCAN", "program": "our DFT code", "energy_above_hull_meV_per_atom": 19, "magnetic_order": "antiferromagnetic"}, "run_times": {"this_property": ["Our DFT code, r²SCAN single point with Bader charges (16 atoms, 384 k-points, spin-polarised): 2.1 min on 16 vCPUs (Intel Xeon)."]}}